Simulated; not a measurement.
{"formula": "Na2Mn2Si2O7", "space_group": "P2_1/c", "property": "relaxed structure and formation energy", "method": {"name": "r²SCAN+U (U = 1.7 eV on Mn)", "program": "dft", "known_error": "On oxides and halides with a U in our tests, it missed measured formation enthalpies by 0.03 eV per atom and volumes by 1% on average. Its competing phases and elements may have used any of our builds. Put on one zero, their energies agreed within 0.13 meV per atom in nine of ten, but about one magnetic run in fifty ended in another state."}, "notes": ["A learned potential took the relaxation's first steps, and DFT finished it. No distortion of lower symmetry was looked for, except any that an order of spins or orbitals brings, so the crystal may be unstable against one.", "The hull is built from a list of measured and predicted phases of these elements, in the same method. Most of those were relaxed by a learned potential and then loosely by DFT, which in a few left the potential's cell as it was.", "The energies of the metals with a U, and of O₂, F₂ and Cl₂, each have a shift that is fitted to measured formation enthalpies.", "A label such as Na1 counts that element's sites, in the structure's order.", "The formation energy is relative to bcc Na, Mn's fitted energy, diamond Si and O₂'s fitted energy.", "Our list of phases has no other structure of this formula, so none was compared.", "In our tests on oxides of divalent Mn or Ni, the gap in r²SCAN with a U was mostly too narrow, by up to 1.8 eV.", "r²SCAN+U can choose the wrong magnetic order, or give one to a crystal that really has none."], "structure": {"cell": {"a": 5.719, "b": 13.318, "c": 10.458, "beta": 123.27}, "sites": [["Na", "4e", 0.0532, 0.1645, 0.381], ["Na", "4e", 0.4128, 0.2472, 0.6933], ["Mn", "4e", 0.2189, 0.0802, 0.8822], ["Mn", "4e", 0.4317, 0.0075, 0.2925], ["Si", "4e", 0.1528, 0.6188, 0.4716], ["Si", "4e", 0.2667, 0.6676, 0.9508], ["O", "4e", 0.0204, 0.0598, 0.192], ["O", "4e", 0.042, 0.1648, 0.9762], ["O", "4e", 0.0592, 0.1556, 0.682], ["O", "4e", 0.3406, 0.709, 0.4593], ["O", "4e", 0.3381, 0.6344, 0.1183], ["O", "4e", 0.3932, 0.5392, 0.5917], ["O", "4e", 0.4863, 0.6162, 0.9183]], "relaxed_in": "r²SCAN+U (U = 1.7 eV on Mn)", "before_relaxation": {"source": "a measured one from the Crystallography Open Database", "space_group": "P2_1/c", "cell": {"a": 5.744, "b": 13.294, "c": 10.458, "beta": 123.14}, "sites": [["Na", "4e", 0.0554, 0.161, 0.3838], ["Na", "4e", 0.4159, 0.2451, 0.6942], ["Mn", "4e", 0.2216, 0.0822, 0.8831], ["Mn", "4e", 0.4282, 0.0077, 0.2908], ["Si", "4e", 0.1512, 0.6189, 0.4707], ["Si", "4e", 0.2664, 0.6667, 0.9508], ["O", "4e", 0.0157, 0.055, 0.1867], ["O", "4e", 0.0462, 0.1654, 0.9759], ["O", "4e", 0.0531, 0.1553, 0.6806], ["O", "4e", 0.336, 0.7094, 0.4579], ["O", "4e", 0.3503, 0.6333, 0.1178], ["O", "4e", 0.3893, 0.5388, 0.5885], ["O", "4e", 0.4804, 0.6148, 0.9159]]}}, "values": {"formation_energy_eV_per_atom": -2.575, "energy_above_hull_meV_per_atom": 3, "band_gap_eV": 2.91, "gap_is_direct": false, "least_direct_gap_eV": 2.93, "density_g_per_cm3": 3.23, "volume_Å3_per_atom": 12.81, "magnetic_order": "antiferromagnetic", "kind_of_order_is_decided_in_this_method": true, "net_moment_μB_per_formula_unit": 0.0, "dimensions_of_bonding": 3, "is_polar": false, "nearest_neighbours_Å": {"Si–O": 1.61, "Mn–O": 2.02, "Na–O": 2.28}, "neighbours": {"Na1": "7 O (4 at 2.28 to 2.50 and 3 at 3.05 to 3.19 Å), 1 Na at 2.96 Å and 1 Si at 3.16 Å [1 more O at 3.36 Å]", "Na2": "5 O (4 at 2.31 to 2.40 and 1 at 2.71 Å) [1 more O at 3.13 Å]", "Mn1": "6 O (5 at 2.03 to 2.43 and 1 at 2.73 Å)", "Mn2": "4 O at 2.02 to 2.10 Å [MnO₄ tetrahedron, angles 97 to 123°]", "Si1 and Si2": "4 O at 1.61 to 1.69 Å [SiO₄ tetrahedron, angles 103 to 116°]", "O1": "1 Si at 1.63 Å, 2 Mn at 2.10 and 2.19 Å and 1 Na at 2.34 Å", "O2, O5 and O7": "1 Si at 1.61 to 1.63 Å, 1 Mn at 2.02 to 2.09 Å (Si–O–Mn 116 to 128°) and 2 Na at 2.28 to 2.50 Å", "O3": "1 Si at 1.61 Å, 1 Mn at 2.03 Å (Si–O–Mn 126°) and 3 Na (1 at 2.31, 1 at 3.13 and 1 at 3.19 Å)", "O4": "2 Si at 1.66 and 1.69 Å (124° apart), 3 Na (1 at 2.71, 1 at 3.05 and 1 at 3.13 Å) and 1 Mn at 2.73 Å", "O6": "1 Si at 1.64 Å and 3 Mn (1 at 2.08, 1 at 2.15 and 1 at 2.43 Å)"}, "shortest_distances_of_other_pairs_Å": {"Mn–Si": 2.9, "Si–Si": 2.95, "Na–Si": 3.13, "Mn–Mn": 3.33, "Na–Mn": 3.41}, "lowest_mixture_of_other_formulas": [{"formula": "Na2Mn3Si3O10", "space_group": "C2/c", "share_of_atoms": 0.692, "formation_energy_eV_per_atom": -2.623, "structure_is_by_analogy": true}, {"formula": "Na2MnSiO4", "space_group": "Pc", "share_of_atoms": 0.308, "formation_energy_eV_per_atom": -2.478, "structure_is_from": "OQMD"}], "energy_above_that_mixture_meV_per_atom": 3}, "measured": ["Measured at an unlisted temperature: a = 5.744 Å, b = 13.294 Å, c = 10.458 Å and β = 123.14° (Kristallografiya 14, 3, 1969; COD 1541940). The relaxed volume is 0.4% smaller. In the measured cell, the relaxed fractional coordinates put every atom within 0.08 Å of its measured place.", "Measured: volume 12.86 Å³/atom (diffraction)."], "notes_on_the_results": {"notes": ["Through its 7 O, Na1 shares a face with 1 Na, edges with 1 Na, 1 Mn and 3 Si, and corners with 3 Na, 6 Mn and 2 Si. Through its 5 O, Na2 shares a face with 1 Na, edges with 1 Na, 1 Mn and 1 Si, and corners with 1 Na (Na–O–Na 84°), 3 Mn and 4 Si. Through its 6 O, Mn1 shares edges with 2 Na, 1 Mn and 2 Si, and corners with 4 Na, 3 Mn (Mn–O–Mn 102 to 119°) and 3 Si. Through its 4 O, Mn2 shares corners with 5 Na, 3 Mn (Mn–O–Mn 102 to 119°) and 4 Si. Through its 4 O, Si1 shares edges with 1 Na and 2 Mn, and corners with 3 Na, 3 Mn and 1 Si (Si–O–Si 124°). Through its 4 O, Si2 shares edges with 3 Na, and corners with 3 Na, 4 Mn and 1 Si (Si–O–Si 124°).", "The relaxed crystal is itself among the listed phases, one from the Materials Project, and the Materials Project or the COD lists a sample in its space group.", "Occupations of the d shells' natural orbitals, out of 1 for each spin, with U = 1.7 eV on Mn: Mn1, majority 1.00 × 3, 0.99 × 2 and minority 0.09, 0.07, 0.04, 0.03, 0.02; Mn2, majority 1.00 × 2, 0.99 × 2, 0.98 and minority 0.07 × 2, 0.06, 0.04, 0.02.", "The band gap is indirect, from the zone-boundary point k = (0.5, 0.5, −1) to Γ. The least direct gap lies at Γ. Here k is in the reciprocal axes of the conventional cell."]}, "run_times": {"relaxation_and_ground_state": ["The learned potential PET-OMat, first guess at the structure, which DFT may not use (52 atoms): 15 s on 4 vCPUs (AMD EPYC).", "r²SCAN+U single point, 57 runs (spin-polarised): from 12 s (52 atoms, 16 k-points, light settings) to 43 s (52 atoms, 60 k-points) on 16 vCPUs (AMD EPYC), summing to 20 min.", "r²SCAN+U relaxation, 3 runs (52 atoms, 16 k-points, spin-polarised, 7 steps): 40 to 46 s each on 16 vCPUs, summing to 2.2 min.", "r²SCAN+U single point with band energies, 2 runs (52 atoms, 60 k-points, spin-polarised): 72 s (bands at 29 k-points) and 2.4 min (bands at 74 k-points) on 16 vCPUs (AMD EPYC).", "Together these used 7.0 vCPU-hours."]}}